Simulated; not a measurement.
{"formula": "BiInSe3", "space_group": "R3m", "property": "point defect", "of": {"defect": "Se on In's site"}, "method": {"name": "r²SCAN+rVV10 supercell at one k-point, searched from several starting structures in PBEsol, corrected for its size, and set against HSE06's band edges", "program": "VASP 6.6.1, with our DFT code for the band edges and the permittivity, and pydefect 0.10.1 for the correction", "known_error": "This sort of defect wasn't checked systematically, but donors' levels deeper than 0.1 eV were 0.4 eV from measured ones on average, and anion vacancies' 0.6 eV; formation energies were 0.5 eV off for Schottky and Frenkel pairs, nearly all in halides, and a like calculation of neutral oxygen vacancies was 0.8 eV off."}, "notes": ["Charges from +3 to −3 were calculated, in a supercell of 50 atoms whose images lie 10.7 Å apart. There, at one mean-value k-point, away from Γ, VASP relaxed 26 defect structures with PBEsol, and then, with r²SCAN+rVV10, the best at each charge that the defect held. A relaxation stops, often at its first step in the second functional, once it is predicted to gain under 4 meV more in the first or 8 meV in the second, and that gain is counted. One that runs out of steps may have up to 50 meV left. The size correction (after Kumagai and Oba) uses a static permittivity of 13 to 53 by axis.", "Only the nearest neighbours are listed, so longer bonds may be left out.", "The remaining notes are on the crystal's structure and ground state.", "The ground state's two gaps alone don't show whether spin–orbit coupling has inverted the bands.", "Without spin–orbit coupling, the gap in r²SCAN+rVV10 of a compound of Pb, Bi or Po can be far wider than the real one, as it is in PbTe and Bi₂Te₃.", "With spin–orbit coupling a gap in r²SCAN+rVV10 is usually too narrow, unless the bands are inverted, so it needn't be nearer the real one than the gap without."], "caution": "Some of these results are doubtful; see the notes after them.", "structure": {"cell": {"a": 4.046, "c": 28.743}, "sites": [["Bi", "3a", 0, 0, 0], ["In", "3a", 0, 0, 0.2021], ["Se", "3a", 0, 0, 0.3886], ["Se", "3a", 0, 0, 0.5968], ["Se", "3a", 0, 0, 0.8232]], "relaxed_in": "r²SCAN+rVV10", "starting_structure": "a calculated one from the Materials Project"}, "values": {"host_band_gap_eV": 1.22, "stable_charges": [1, -1], "transition_levels": [{"charges": "+1/-1", "above_valence_band_eV": 0.59, "below_conduction_band_eV": 0.63}], "formation_energy_with_fermi_level_at_valence_band_top_eV": {"+1": 0.37, "0": 1.08, "-1": 1.55, "-3": 4.5}, "formation_energy_with_fermi_level_in_mid_gap_eV": 0.94, "growth_for_these_energies": {"favours_the_defect": "most", "chemical_potentials_from_elements_at_0_K_eV": {"Se": 0.0, "In": -1.69}, "in_equilibrium_with": ["elemental Se", "solid Bi₂Se₃ from the Materials Project"]}, "opposite_growth": {"chemical_potentials_from_elements_at_0_K_eV": {"Se": -0.62, "In": -0.76}, "in_equilibrium_with": ["solid Bi₂Se₃ from the Materials Project", "solid BiIn₂Se₄ (structure by analogy)"], "adds_to_formation_energy_eV": 1.55}, "capture_of_a_carrier": {"charge_before": 0, "captures": "hole", "zero_phonon_line_eV": 0.72, "relaxation_energy_eV": 0.48, "mean_phonon_energy_meV": 12, "huang_rhys_factor": 39.5, "classical_barrier_to_nonradiative_capture_eV": 0.03, "emission_peak_if_radiative_eV": null, "emission_width_at_300_K_eV": null}}, "ground_state": {"method": "r²SCAN+rVV10", "program": "our DFT code", "energy_above_hull_meV_per_atom": 4, "magnetic_order": "none"}, "notes_on_the_results": {"notes": ["Aligned by the mean electrostatic potential, HSE06's valence-band top lies 0.16 eV below r²SCAN+rVV10's, and its conduction-band bottom 0.03 eV above r²SCAN+rVV10's, whose gap is 1.03 eV with the supercell's settings. These values leave out spin–orbit coupling, which narrows the ground state's gap by 0.51 eV. Unless it is said below, a deep level stays put while those edges move, so its depth changes by that edge's shift.", "The level (+1/−1) takes more than one electron at once (negative U), and there the charge 0 lies 0.12 eV higher.", "At a charge of +1, it has 6 Se at 2.52 to 2.99 Å, where In had 6 Se at 2.68 to 2.93 Å. At a charge of −1, it has 3 Se at 2.56 to 2.60 Å, where In had 6 Se at 2.68 to 2.93 Å (of which 3 Se are now 3.80 to 3.84 Å away), and lies 1.2 Å off the site.", "At a charge of −3 it or the atoms near it can rearrange, but the best such structure that was found misses being stable by 0.51 eV where it comes nearest: it has 2 Se at 2.49 to 2.52 Å, where In had 6 Se at 2.68 to 2.93 Å (of which 4 Se are now 3.33 to 4.21 Å away), and lies 1.5 Å off the site.", "These energies put the crystal 4 meV per atom above its competing phases of other formulas, which is within the functional's error, so it is taken as level with them, which narrows the chemical potentials' range or fixes them.", "At a charge of 0 the defect can capture a hole from the valence-band top, which frees 0.72 eV. The atoms then move, by 5.2 amu^½ Å in mass-weighted distance, and give 0.48 eV to phonons, so the emission peaks at 0.24 eV. Of that relaxation, 0.08 eV is the correction for the cell's size, mostly for the ions' polarisation beyond it. The motion and its forces are only those within the cell. By the forces that set off that motion, the phonons' mean energy is 12 meV, and so the Huang–Rhys factor is 40. That makes the band 0.18 eV wide at half its height in the cold, and 0.37 eV at 300 K. The two states' parabolas cross 0.03 eV up, which is the classical barrier to capture without light. Any error in HSE06's gap passes into these energies. This capture is at the level (+1/0), 0.72 eV above the valence-band top and 0.50 eV below the conduction-band bottom. That isn't among the levels above, since the state at a charge of 0 misses being stable by 0.12 eV where it comes nearest. In that state, with one unpaired electron and 74% of the atoms' spin on two Se, it has 4 Se at 2.43 to 3.13 Å, where In had 6 Se at 2.68 to 2.93 Å (of which 2 Se are now 3.00 to 3.15 Å away). Stiff modes rule the phonons' mean energy, so the Huang–Rhys factor is a lower bound. By these energies so much of what the capture frees goes to phonons that it would hardly give light, so its peak and width are only for information. In our tests in GaN, this method's emission peaks were 0.15 to 0.9 eV too low.", "Not every starting structure settled in the search for a distortion that traps a hole at a charge of −1, so a lower state at a charge of 0 may have been missed."]}, "run_times": {"this_property": ["Our DFT code, r²SCAN single point, 2 runs (5 atoms): 8 s (100 k-points) and 16 s (392 k-points) on 4 vCPUs (AMD EPYC).", "Our DFT code, r²SCAN single point with band energies, 3 runs (5 atoms): from 7 s (144 k-points, bands at 4 k-points) to 13 s (100 k-points, bands at 33 k-points) on 4 vCPUs (AMD EPYC), summing to 32 s.", "Our DFT code, HSE06 single point with band energies (5 atoms, 121 k-points, bands at 7 k-points): 2.3 min on 16 vCPUs (AMD EPYC).", "Our DFT code, r²SCAN DFPT Γ-point phonons, permittivity and Born charges with their ground state (5 atoms, 200 k-points, further k-points of its own for the field's response): 36 s on 16 vCPUs (AMD EPYC).", "pydefect, finite-size charge corrections, 28 runs: 1 to 3 s each on 4 vCPUs (AMD EPYC), summing to 51 s.", "Its runs, timed or not, include those on the perfect crystal, and any on an element, but not those behind its hull of competing phases."]}}